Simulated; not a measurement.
{"formula": "Zr6NiSe2", "space_group": "P-62m", "property": "plasma frequency and Fermi velocity", "method": {"name": "r²SCAN", "program": "The DFT code and BoltzTraP2 26.3.1", "known_error": "In our tests on 28 metals, its plasma frequencies missed the measured ones by 13% in the median and were mostly too high, most of all in the magnets Fe and FeSn, at 1.7 and 2.6 times the measured."}, "notes": ["BoltzTraP2 interpolated the bands from 260 irreducible k-points. The sums over the Fermi surface are at 300 K, without spin–orbit coupling. The plasma frequency is Drude's, unscreened. All electrons are taken to have one mean free path λ, which isn't calculated. Correlations that make electrons heavier are left out."], "caution": "Some of these results are doubtful; see the notes after them.", "values": {"plasma_frequency_eV": 2.97, "rms_fermi_velocity_1e5_m_per_s": 3.66, "resistivity_times_mean_free_path_1e-16_ohm_m2": 21.7, "lowest_plasma_frequency_eV": 1.16, "highest_plasma_frequency_eV": 4.88, "resistivity_times_mean_free_path_along_best_axis_1e-16_ohm_m2": 8.14, "resistivity_times_mean_free_path_along_worst_axis_1e-16_ohm_m2": 130}, "structure": {"cell": {"a": 7.458, "c": 3.634}, "sites": [["Zr", "3f", 0.4151, 0, 0], ["Zr", "3g", 0.7541, 0, 0.5], ["Ni", "1a", 0, 0, 0], ["Se", "2d", "1/3", "2/3", 0.5]], "relaxed_in": "r²SCAN", "starting_structure": "a calculated one from the Alexandria database"}, "ground_state": {"method": "r²SCAN", "program": "dft", "energy_above_hull_meV_per_atom": 14, "magnetic_order": "none"}, "notes_on_the_results": {"notes": ["The plasma frequency is 1.16 eV in the ab plane and 4.88 along c, with a root mean square of 2.97. On their own k-mesh, these sums have 0.49 states per eV and atom at the Fermi level.", "The resistivity times λ is 130 × 10⁻¹⁶ Ω m² in the ab plane and 8.14 along c, with a harmonic mean of 21.7.", "Its free electrons move almost only along one direction. Such a metal often opens a gap by a Peierls distortion, which needs a larger cell or less symmetry than the relaxation allows.", "The remaining notes are on the crystal's structure and ground state.", "The crystal lies 14 meV per atom above another structure of this formula, one built by analogy with a form of Zr₆FeSe₂, in space group Pnnm."]}, "run_times": {"this_property": ["r²SCAN single point with band energies, 2 runs (9 atoms, 297 k-points): 29 s (bands at 56 k-points) and 38 s (bands at 120 k-points) on 4 vCPUs (AMD EPYC).", "r²SCAN single point with band energies, 3 runs (9 atoms, 297 k-points): from 16 s (bands at 260 k-points) to 23 s (bands at 320 k-points) on 16 vCPUs (AMD EPYC), summing to 60 s.", "BoltzTraP2, band interpolation and Boltzmann transport, 3 runs (9 atoms, 9 bands): from 3 s (56 irreducible k-points) to 4 s (120 irreducible k-points) on 4 vCPUs (AMD EPYC), summing to 10 s.", "Together these used 21 vCPU-minutes."]}}